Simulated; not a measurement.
{"formula": "SiO2", "space_group": "C2/c", "property": "spin–orbit splittings at the band edges", "method": {"name": "r²SCAN with spin–orbit coupling", "program": "dft", "known_error": "In our tests on 11 semiconductors with no atom heavier than tellurium, r²SCAN's split-off energies were typically 5% under the measured ones (in Carrier and Wei, arXiv:cond-mat/0403409), while its gaps are usually too narrow, and its spin splittings have had only one test against measurement (Sakano et al., arXiv:1205.3005)."}, "notes": ["The bands, and so the gap, were made self-consistent with spin–orbit coupling, with no atom moved.", "The crystal has an inversion, which with time reversal keeps every level twofold, so no band's spins are split.", "Coordinates of k are in the reciprocal axes of the conventional cell.", "The remaining notes are on the crystal's structure and ground state.", "The measured crystal that matches it was made under high pressure, and may be only metastable at normal pressure.", "A real form can lie above another if it is made at high pressure or temperature. DFT can also misrank two forms, as r²SCAN puts rutile above anatase, and hcp Co above bcc.", "The gap in r²SCAN is typically 20 to 30% too narrow, by our tests."], "caution": "The crystal's structure or ground state is in some doubt; see the notes after the results.", "structure": {"cell": {"a": 7.148, "b": 12.396, "c": 7.134, "beta": 119.56}, "sites": [["Si", "8f", 0.1822, 0.1415, 0.0725], ["Si", "8f", 0.216, 0.4081, 0.4588], ["O", "4c", 0.25, 0.25, 0], ["O", "4e", 0, 0.3659, 0.25], ["O", "8f", 0.0759, 0.1261, 0.5606], ["O", "8f", 0.209, 0.4617, 0.977], ["O", "8f", 0.2343, 0.3536, 0.6721]], "relaxed_in": "r²SCAN", "starting_structure": "a measured one from the Crystallography Open Database"}, "values": {"r²SCAN_gap_without_the_coupling_eV": 6.53, "r²SCAN_gap_with_the_coupling_eV": 6.53, "valence_top_at": "zone-boundary point k = (0, 1, 0)", "conduction_bottom_at": "Γ", "valence_spin_splitting_meV": 0, "valence_spin_splitting_coefficient_α_eV_Å": 0, "conduction_spin_splitting_meV": 0, "conduction_spin_splitting_coefficient_α_eV_Å": 0}, "measured": ["Measured on SiO2 (phase not stated): band gap 9.0 eV (300 K).", "Measured on SiO2 (amorphous, fused silica): band gap 9.0 eV (298 K).", "Measured on SiO2 (phase not stated): band gap 9.0 eV (indirect)."], "ground_state": {"method": "r²SCAN", "program": "dft", "energy_above_hull_meV_per_atom": 14, "magnetic_order": "none"}, "notes_on_the_results": {"notes": ["Without the coupling, neither edge is a threefold level that lies clear of the other bands, so no split-off energy is given.", "The remaining notes are on the crystal's structure and ground state.", "The crystal lies 14 meV per atom above another structure of this formula, a measured one (COD 9005017) in space group P3_221."]}, "run_times": {"this_property": ["r²SCAN+SOC single point with band energies (24 atoms, 40 k-points, with a search for the band edges over many further k-points): 26 s on 16 vCPUs (AMD EPYC)."]}}